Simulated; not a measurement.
{"formula": "Li5CuSe3", "space_group": "C2/c", "property": "band gap", "method": {"name": "HSE06, without phonons or spin–orbit coupling, but for the values that name the coupling", "program": "dft", "known_error": "In our tests on 80 compounds of Cu or Ag, HSE06 missed the measured gap by 0.35 eV on average, and was usually too narrow."}, "values": {"band_gap_eV": 2.95, "gap_type": "direct", "valence_top_at": "Γ", "conduction_bottom_at": "Γ", "least_direct_gap_eV": 2.95, "band_gap_with_spin_orbit_eV": 2.93}, "structure": {"cell": {"a": 13.234, "b": 5.924, "c": 8.375, "beta": 108.45}, "sites": [["Li", "4e", 0, 0.2478, 0.25], ["Li", "8f", 0.1642, 0.2501, 0.0791], ["Li", "8f", 0.1639, 0.2506, 0.585], ["Cu", "4e", 0, 0.74, 0.25], ["Se", "4a", 0, 0, 0], ["Se", "8f", 0.1649, 0.4975, 0.8325]], "relaxed_in": "r²SCAN", "starting_structure": "a calculated one from the Alexandria database"}, "ground_state": {"method": "r²SCAN", "program": "dft", "energy_above_hull_meV_per_atom": 24, "band_gap_eV": 2.1, "magnetic_order": "none"}, "notes_on_the_results": {"notes": ["The gap with spin–orbit coupling is HSE06's, less the 0.02 eV that the coupling takes from the gap in r²SCAN on this structure."]}, "run_times": {"this_property": ["HSE06 single point with band energies (18 atoms, 36 k-points, bands at 3 k-points): 36 s on 16 vCPUs (Intel Xeon).", "r²SCAN+SOC single point with band energies (18 atoms, 36 k-points, with a search for the band edges over many further k-points): 11 s on 16 vCPUs (AMD EPYC).", "Together these used 13 vCPU-minutes.", "Of these, the runs added for a study of the band edges with spin–orbit coupling (methods run: r²SCAN+SOC) used 2.9 vCPU-minutes.", "A calculation may also rest on runs that weren't added for it."]}}